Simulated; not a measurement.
{"formula": "ZnIn2Te4", "space_group": "I-4", "property": "infrared spectrum", "method": {"name": "r²SCAN+rVV10, from the harmonic vibrations at Γ and the Born charges, with the response to a field in r²SCAN", "program": "dft", "known_error": "In our tests of r²SCAN on 200 measured infrared and Raman lines of 41 crystals, half of the frequencies were within 1.6% and nine in ten within 7%, soft ones worst, but no intensity was compared with a measurement."}, "notes": ["By symmetry, the optical modes are 3A, seen in Raman spectra alone; and 5B + 5E, seen in both Raman and infrared spectra.", "Only a few kinds of bond are examined in naming a mode's motion, so it may also stretch others.", "The lines are at their harmonic, transverse frequencies. Stability away from Γ wasn't calculated. Intensities are areas, averaged over directions and for a mole of the formula as it's written. A relative one has the largest as 100, and is null where symmetry forbids the line. Brackets give the direction of the field that is absorbed. Only the main shares of the kinetic energy are given.", "The values leave out spin–orbit coupling.", "The remaining notes are on the crystal's structure and ground state.", "The gap in r²SCAN+rVV10 is typically 20 to 30% too narrow, by our tests.", "With spin–orbit coupling a gap in r²SCAN+rVV10 is usually too narrow, so it needn't be nearer the real one than the gap without."], "structure": {"cell": {"a": 6.157, "c": 12.335}, "sites": [["Zn", "2a", 0, 0, 0], ["In", "2b", 0, 0, 0.5], ["In", "2c", 0, 0.5, 0.25], ["Te", "8g", 0.2134, 0.2648, 0.8676]], "relaxed_in": "r²SCAN+rVV10", "starting_structure": "a calculated one from the Materials Project"}, "values": {"infrared_active_lines": 10, "strongest_line_cm-1": 163, "its_intensity_km_per_mol": 380, "total_intensity_km_per_mol": 948, "highest_polar_longitudinal_frequency_cm-1": 194, "lines": [{"frequency_cm-1": 51, "symmetry": "E (⊥ c)", "relative_intensity": 0, "raman_active": true, "kinetic_energy": "Te 57%, In 36%"}, {"frequency_cm-1": 63, "symmetry": "B (∥ c)", "relative_intensity": 1, "raman_active": true, "kinetic_energy": "Te 47%, In 30%, Zn 22%"}, {"frequency_cm-1": 67, "symmetry": "E (⊥ c)", "relative_intensity": 0, "raman_active": true, "kinetic_energy": "Te 63%, In 21%, Zn 16%"}, {"frequency_cm-1": 80, "symmetry": "B (∥ c)", "relative_intensity": 6, "raman_active": true, "kinetic_energy": "Te 59%, In 41%"}, {"frequency_cm-1": 101, "symmetry": "A", "relative_intensity": null, "raman_active": true, "kinetic_energy": "Te 100%"}, {"frequency_cm-1": 127, "symmetry": "A", "relative_intensity": null, "raman_active": true, "kinetic_energy": "Te 100%"}, {"frequency_cm-1": 136, "symmetry": "A", "relative_intensity": null, "raman_active": true, "kinetic_energy": "Te 100%"}, {"frequency_cm-1": 156, "symmetry": "B (∥ c)", "relative_intensity": 37, "raman_active": true, "kinetic_energy": "Te 57%, In 43%", "motion": "stretches In–Te"}, {"frequency_cm-1": 159, "symmetry": "E (⊥ c)", "relative_intensity": 41, "raman_active": true, "kinetic_energy": "Zn 59%, Te 32%", "motion": "stretches Zn–Te"}, {"frequency_cm-1": 163, "symmetry": "E (⊥ c)", "relative_intensity": 100, "raman_active": true, "kinetic_energy": "In 47%, Te 44%", "motion": "stretches In–Te"}, {"frequency_cm-1": 171, "symmetry": "E (⊥ c)", "relative_intensity": 23, "raman_active": true, "kinetic_energy": "In 58%, Te 41%", "motion": "stretches In–Te"}, {"frequency_cm-1": 174, "symmetry": "B (∥ c)", "relative_intensity": 9, "raman_active": true, "kinetic_energy": "Te 50%, In 49%", "motion": "stretches In–Te"}, {"frequency_cm-1": 182, "symmetry": "B (∥ c)", "relative_intensity": 30, "raman_active": true, "kinetic_energy": "Zn 69%, Te 24%", "motion": "stretches Zn–Te"}]}, "ground_state": {"method": "r²SCAN+rVV10", "program": "dft", "energy_above_hull_meV_per_atom": 0, "magnetic_order": "none"}, "notes_on_the_results": {"notes": ["The Born charges, as means over directions and each element's atoms, are 2.07 for Zn, 2.74 for In and −1.89 for Te. A line's dipole needn't follow from the mean Born charges, since their principal values run from −2.37 to −1.04 for Te."]}, "run_times": {"this_property": ["r²SCAN+rVV10 finite-difference Γ-point phonons with their ground state (7 atoms, 5×5×5 k-mesh): 66 s on 16 vCPUs (AMD EPYC).", "r²SCAN DFPT permittivity and Born charges with their ground state (7 atoms, 5×5×5 k-mesh, 9×9×9 k-mesh for the density and further k-points of its own for the field's response): 2.9 min on 4 vCPUs (Intel Xeon 6975P-C).", "Together these used 29 vCPU-minutes."]}}